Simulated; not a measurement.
{"series": "Ions by the loss of O from P(O)X3, in the gas", "what_changes": "the ligand X", "about": "These values are gathered from the members' own records, and the series may have further members that aren't given here. A pair of members is compared in the methods that have both. The methods disagree on it if two put it in opposite orders, each by more than any stated margin, and it's otherwise too close to tell if one is within that margin. Signs are counted likewise. A percentage is null where the mean size is within the margin. Agreement between methods doesn't show that they're right.", "quantities": [{"quantity": "the threshold at 0 K of dissociative attachment, with the electron on what is lost, in eV", "methods_and_checks": ["A threshold is the least energy that an electron has to bring for the parts at rest, with no barrier or resonance calculated, and a negative one means that the step gives out energy. Single points in PySCF, in a triple-zeta basis with diffuse functions (quadruple zeta for CCSD(T)), on ωB97X-D3(BJ) structures, with a shared spin–orbit shift and, unless the value is vertical, zero-point energy. A member may never have been made. Each ion has the lowest form that any start reached. Other isomers weren't searched for, and may lie lower. Thresholds of attachment aren't checked against measurements."], "members": [{"member": "e⁻ + POF3 → PF3 + O⁻ (X = F)", "ωB97M-V": 3.97, "PBE0-D3(BJ)": 4.11, "r²SCAN-D4": 4.19, "B2GP-PLYP-D3(BJ)": 4.13, "CCSD(T)": 4.19}, {"member": "e⁻ + POCl3 → PCl3 + O⁻ (X = Cl)", "ωB97M-V": 3.7, "PBE0-D3(BJ)": 3.78, "r²SCAN-D4": 3.85, "B2GP-PLYP-D3(BJ)": 3.82, "CCSD(T)": 3.86}, {"member": "e⁻ + POBr3 → PBr3 + O⁻ (X = Br)", "ωB97M-V": 3.57, "PBE0-D3(BJ)": 3.63, "r²SCAN-D4": 3.7, "B2GP-PLYP-D3(BJ)": 3.68, "CCSD(T)": 3.69}], "agreement": {"margin": 0.05, "all methods": {"on_each_member's_sign": {"agree": 3, "disagree": 0}, "on_each_pair's_order": {"agree": 3, "disagree": 0}}, "PBE0-D3(BJ) against ωB97M-V": {"on_each_member's_sign": {"agree": 3, "disagree": 0}, "on_each_pair's_order": {"agree": 3, "disagree": 0}, "mean_difference": 0.0933, "mean_absolute_difference_as_percent_of_the_mean_size": 2.5, "mean_absolute_difference_in_changes_between_members_as_percent_of_their_mean_size": 20.0}, "r²SCAN-D4 against ωB97M-V": {"on_each_member's_sign": {"agree": 3, "disagree": 0}, "on_each_pair's_order": {"agree": 3, "disagree": 0}, "mean_difference": 0.167, "mean_absolute_difference_as_percent_of_the_mean_size": 4.4, "mean_absolute_difference_in_changes_between_members_as_percent_of_their_mean_size": 22.5}, "B2GP-PLYP-D3(BJ) against ωB97M-V": {"on_each_member's_sign": {"agree": 3, "disagree": 0}, "on_each_pair's_order": {"agree": 3, "disagree": 0}, "mean_difference": 0.13, "mean_absolute_difference_as_percent_of_the_mean_size": 3.5, "mean_absolute_difference_in_changes_between_members_as_percent_of_their_mean_size": 12.5}, "CCSD(T) against ωB97M-V": {"on_each_member's_sign": {"agree": 3, "disagree": 0}, "on_each_pair's_order": {"agree": 3, "disagree": 0}, "mean_difference": 0.167, "mean_absolute_difference_as_percent_of_the_mean_size": 4.4, "mean_absolute_difference_in_changes_between_members_as_percent_of_their_mean_size": 25.0}}}, {"quantity": "the threshold at 0 K of dissociative ionisation, in eV", "methods_and_checks": ["A threshold is the least energy that an electron has to bring for the parts at rest, with no barrier or resonance calculated, and a negative one means that the step gives out energy. Single points in PySCF, in a triple-zeta basis with diffuse functions (quadruple zeta for CCSD(T)), on ωB97X-D3(BJ) structures, with a shared spin–orbit shift and, unless the value is vertical, zero-point energy. A member may never have been made. Each ion has the lowest form that any start reached. Other isomers weren't searched for, and may lie lower. The check that follows covers only the members that are marked as within it. On 16 measured thresholds of dissociative ionisation (of halomethanes, three hydrides and three carbonyls), ωB97M-V is off by a mean of 0.25 eV (2.1%), which passes the limit of 3% that was set beforehand, as do its trends."], "members": [{"member": "e⁻ + POF3 → PF3⁺ + O + 2 e⁻ (X = F)", "ωB97M-V": 16.83, "PBE0-D3(BJ)": 16.66, "r²SCAN-D4": 16.7, "B2GP-PLYP-D3(BJ)": 16.76, "CCSD(T)": 16.92}, {"member": "e⁻ + POCl3 → PCl3⁺ + O + 2 e⁻ (X = Cl)", "ωB97M-V": 14.96, "PBE0-D3(BJ)": 14.76, "r²SCAN-D4": 14.86, "B2GP-PLYP-D3(BJ)": 14.88, "CCSD(T)": 15.04}, {"member": "e⁻ + POBr3 → PBr3⁺ + O + 2 e⁻ (X = Br)", "ωB97M-V": 14.4, "PBE0-D3(BJ)": 14.18, "r²SCAN-D4": 14.3, "B2GP-PLYP-D3(BJ)": 14.31, "CCSD(T)": 14.45}], "agreement": {"margin": 0.05, "all methods": {"on_each_member's_sign": {"agree": 3, "disagree": 0}, "on_each_pair's_order": {"agree": 3, "disagree": 0}}, "PBE0-D3(BJ) against ωB97M-V": {"on_each_member's_sign": {"agree": 3, "disagree": 0}, "on_each_pair's_order": {"agree": 3, "disagree": 0}, "mean_difference": -0.197, "mean_absolute_difference_as_percent_of_the_mean_size": 1.3, "mean_absolute_difference_in_changes_between_members_as_percent_of_their_mean_size": 2.1}, "r²SCAN-D4 against ωB97M-V": {"on_each_member's_sign": {"agree": 3, "disagree": 0}, "on_each_pair's_order": {"agree": 3, "disagree": 0}, "mean_difference": -0.11, "mean_absolute_difference_as_percent_of_the_mean_size": 0.7, "mean_absolute_difference_in_changes_between_members_as_percent_of_their_mean_size": 1.2}, "B2GP-PLYP-D3(BJ) against ωB97M-V": {"on_each_member's_sign": {"agree": 3, "disagree": 0}, "on_each_pair's_order": {"agree": 3, "disagree": 0}, "mean_difference": -0.08, "mean_absolute_difference_as_percent_of_the_mean_size": 0.5, "mean_absolute_difference_in_changes_between_members_as_percent_of_their_mean_size": 0.8}, "CCSD(T) against ωB97M-V": {"on_each_member's_sign": {"agree": 3, "disagree": 0}, "on_each_pair's_order": {"agree": 3, "disagree": 0}, "mean_difference": 0.0733, "mean_absolute_difference_as_percent_of_the_mean_size": 0.5, "mean_absolute_difference_in_changes_between_members_as_percent_of_their_mean_size": 1.6}}}, {"quantity": "the threshold at 0 K of dissociative attachment, with the electron on what remains, in eV", "methods_and_checks": ["A threshold is the least energy that an electron has to bring for the parts at rest, with no barrier or resonance calculated, and a negative one means that the step gives out energy. Single points in PySCF, in a triple-zeta basis with diffuse functions (quadruple zeta for CCSD(T)), on ωB97X-D3(BJ) structures, with a shared spin–orbit shift and, unless the value is vertical, zero-point energy. A member may never have been made. Each ion has the lowest form that any start reached. Other isomers weren't searched for, and may lie lower. Thresholds of attachment aren't checked against measurements."], "members": [{"member": "e⁻ + POF3 → PF3⁻ + O (X = F)", "ωB97M-V": 5.8, "PBE0-D3(BJ)": 5.68, "r²SCAN-D4": 5.85, "B2GP-PLYP-D3(BJ)": 5.84, "CCSD(T)": 6.03}, {"member": "e⁻ + POCl3 → PCl3⁻ + O (X = Cl)", "ωB97M-V": 3.93, "PBE0-D3(BJ)": 3.77, "r²SCAN-D4": 3.87, "B2GP-PLYP-D3(BJ)": 3.87, "CCSD(T)": 3.98}, {"member": "e⁻ + POBr3 → PBr3⁻ + O (X = Br)", "ωB97M-V": 3.42, "PBE0-D3(BJ)": 3.25, "r²SCAN-D4": 3.34, "B2GP-PLYP-D3(BJ)": 3.37, "CCSD(T)": 3.41}], "agreement": {"margin": 0.05, "all methods": {"on_each_member's_sign": {"agree": 3, "disagree": 0}, "on_each_pair's_order": {"agree": 3, "disagree": 0}}, "PBE0-D3(BJ) against ωB97M-V": {"on_each_member's_sign": {"agree": 3, "disagree": 0}, "on_each_pair's_order": {"agree": 3, "disagree": 0}, "mean_difference": -0.15, "mean_absolute_difference_as_percent_of_the_mean_size": 3.4, "mean_absolute_difference_in_changes_between_members_as_percent_of_their_mean_size": 2.1}, "r²SCAN-D4 against ωB97M-V": {"on_each_member's_sign": {"agree": 3, "disagree": 0}, "on_each_pair's_order": {"agree": 3, "disagree": 0}, "mean_difference": -0.03, "mean_absolute_difference_as_percent_of_the_mean_size": 1.4, "mean_absolute_difference_in_changes_between_members_as_percent_of_their_mean_size": 5.5}, "B2GP-PLYP-D3(BJ) against ωB97M-V": {"on_each_member's_sign": {"agree": 3, "disagree": 0}, "on_each_pair's_order": {"agree": 3, "disagree": 0}, "mean_difference": -0.0233, "mean_absolute_difference_as_percent_of_the_mean_size": 1.1, "mean_absolute_difference_in_changes_between_members_as_percent_of_their_mean_size": 4.2}, "CCSD(T) against ωB97M-V": {"on_each_member's_sign": {"agree": 3, "disagree": 0}, "on_each_pair's_order": {"agree": 3, "disagree": 0}, "mean_difference": 0.09, "mean_absolute_difference_as_percent_of_the_mean_size": 2.2, "mean_absolute_difference_in_changes_between_members_as_percent_of_their_mean_size": 10.1}}}]}